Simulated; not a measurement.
{"formula": "Mg3HfNi8", "space_group": "R3m", "property": "electric field gradients and quadrupole couplings", "method": {"name": "r²SCAN", "program": "our DFT code", "known_error": "In our tests on 74 crystals, 83 quadrupole couplings of various elements lay typically 10% from the measured ones, and within 25% four times in five, though small ones can be far off."}, "notes": ["The gradients are for atoms at rest. Vzz is the tensor's principal value of largest size. A coupling is the size of eQVzz/h, for the isotope's tabulated quadrupole moment Q (Stone, IAEA, INDC(NDS)-0833, 2021). A site's number counts its element's sites in the structure's order.", "Spin–orbit coupling is left out, which can move the gradients at and beside Hf. In our tests it moved some heavy elements' by next to nothing, and Bi's in Bi₂Se₃ by over half.", "The gradient at Ni1, Ni2, Ni3 and Ni4 is less sure than the known error says. In our repeats of gradients over 0.3 × 10²¹ V/m² that passed our other checks, our DFT code's and VASP's sizes differed by over a quarter at 17 of 48 sites of Ni and 12 of 44 of Ir, against 4% of all others."], "caution": "Some of these results are doubtful; see the notes after them.", "values": {"sites": {"Mg1": {"Vzz_1e21_V_per_m2": 0.46, "asymmetry": 0.0, "Vzz_axis": "along c (towards a neighbouring Mg)", "isotope": "25Mg", "quadrupole_coupling_size_MHz": 2.22, "highest_NQR_line_MHz": 0.667}, "Mg2": {"Vzz_1e21_V_per_m2": 0.1, "asymmetry": 0.0, "Vzz_axis": "along c (towards a neighbouring Mg)", "isotope": "25Mg", "quadrupole_coupling_size_MHz": 0.486, "highest_NQR_line_MHz": 0.146}, "Mg3": {"Vzz_1e21_V_per_m2": -0.44, "asymmetry": 0.0, "Vzz_axis": "along c (towards a neighbouring Hf)", "isotope": "25Mg", "quadrupole_coupling_size_MHz": 2.1, "highest_NQR_line_MHz": 0.63}, "Hf": {"Vzz_1e21_V_per_m2": -1.69, "asymmetry": 0.0, "isotope": "177Hf", "quadrupole_coupling_size_MHz": 138, "highest_NQR_line_MHz": 29.5}, "Ni1": {"Vzz_1e21_V_per_m2": -3.46, "asymmetry": 0.0, "isotope": "61Ni", "quadrupole_coupling_size_MHz": 13.6, "highest_NQR_line_MHz": 6.78}, "Ni2": {"Vzz_1e21_V_per_m2": -2.23, "asymmetry": 0.0, "isotope": "61Ni", "quadrupole_coupling_size_MHz": 8.75, "highest_NQR_line_MHz": 4.38}, "Ni3": {"Vzz_1e21_V_per_m2": -3.73, "asymmetry": 0.01, "isotope": "61Ni", "quadrupole_coupling_size_MHz": 14.6, "highest_NQR_line_MHz": 7.3}, "Ni4": {"Vzz_1e21_V_per_m2": -2.62, "asymmetry": 0.15, "isotope": "61Ni", "quadrupole_coupling_size_MHz": 10.3, "highest_NQR_line_MHz": 5.15}}}, "structure": {"cell": {"a": 4.783, "c": 23.446}, "sites": [["Mg", "3a", 0, 0, 0], ["Mg", "3a", 0, 0, 0.1228], ["Mg", "3a", 0, 0, 0.493], ["Hf", "3a", 0, 0, 0.6196], ["Ni", "3a", 0, 0, 0.309], ["Ni", "3a", 0, 0, 0.8087], ["Ni", "9b", 0.1652, 0.8348, 0.8927], ["Ni", "9b", 0.167, 0.833, 0.3913]], "relaxed_in": "r²SCAN", "starting_structure": "a calculated one from the Alexandria database"}, "ground_state": {"method": "r²SCAN", "program": "our DFT code", "energy_above_hull_meV_per_atom": 4, "magnetic_order": "none"}, "notes_on_the_results": {"notes": ["At Hf, Ni1, Ni2, Ni3 and Ni4, a coarser mesh of k-points may change the gradient by up to a quarter, or by 0.04 × 10²¹ V/m² where it is small."]}, "run_times": {"this_property": ["Our DFT code, r²SCAN single point with electric field gradients (12 atoms, 1,323 k-points): 42 s on 16 vCPUs (AMD EPYC).", "Our DFT code, r²SCAN single point with electric field gradients (12 atoms, 784 k-points): 70 s on 4 vCPUs (AMD EPYC).", "Together these used 16 vCPU-minutes."]}}